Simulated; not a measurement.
{"formula": "Ta3Ag", "space_group": "Cmmm", "property": "relaxed structure and formation energy", "method": {"name": "r²SCAN", "program": "dft", "known_error": "On alloys and other crystals with few anions or none in our tests, it missed measured formation enthalpies by 0.05 eV per atom and volumes by 1.5% on average. Its competing phases and elements may have used any of our builds. Put on one zero, their energies agreed within 0.13 meV per atom in nine of ten, but about one magnetic run in fifty ended in another state."}, "notes": ["A learned potential took the relaxation's first steps, and DFT finished it. No distortion of lower symmetry was looked for, except any that an order of spins or orbitals brings, so the crystal may be unstable against one.", "The values with spin–orbit coupling rest on a further run, with no atom moved. All the others leave it out.", "The hull is built from a list of measured and predicted phases of these elements, in the same method. Most of those were relaxed by a learned potential and then loosely by DFT, which in a few left the potential's cell as it was.", "In our tests the cohesive energies of 22 transition metals missed by 0.4 eV per atom on average, and a compound carries its elements' errors in proportion.", "The states at the Fermi level are averaged over about 0.1 eV.", "A label such as Ta1 counts that element's sites, in the structure's order.", "The formation energy is relative to bcc Ta and fcc Ag.", "Our list of phases has no other structure of this formula, so none was compared."], "structure": {"cell": {"a": 3.395, "b": 4.46, "c": 9.379}, "sites": [["Ta", "2a", 0, 0, 0], ["Ta", "4l", 0, 0.5, 0.2467], ["Ag", "2d", 0, 0, 0.5]], "relaxed_in": "r²SCAN", "before_relaxation": {"source": "a calculated one from the Alexandria database", "space_group": "Cmmm", "cell": {"a": 3.426, "b": 4.496, "c": 9.397}, "sites": [["Ta", "2a", 0, 0, 0], ["Ta", "4l", 0, 0.5, 0.2454], ["Ag", "2d", 0, 0, 0.5]]}}, "values": {"formation_energy_eV_per_atom": 0.117, "energy_above_hull_meV_per_atom": 125, "cohesive_energy_eV_per_atom": 6.57, "band_gap_eV": 0.0, "states_at_fermi_level_per_eV_per_atom": 0.75, "unenhanced_sommerfeld_coefficient_mJ_per_K2_per_mol_of_atoms": 1.76, "density_g_per_cm3": 15.22, "volume_Å3_per_atom": 17.75, "magnetic_order": "none", "formation_energy_with_spin_orbit_eV_per_atom": 0.119, "band_gap_with_spin_orbit_eV": 0.0, "states_at_fermi_level_with_spin_orbit_per_eV_per_atom": 0.77, "dimensions_of_bonding": 3, "is_polar": false, "nearest_neighbours_Å": {"Ag–Ag": 2.8, "Ta–Ta": 2.8}, "neighbours": {"Ta1": "14 Ta at 2.80 to 3.40 Å", "Ta2": "10 Ta at 2.80 to 3.40 Å and 4 Ag (2 at 2.92 and 2 at 3.26 Å)", "Ag": "4 Ag at 2.80 Å and 8 Ta (4 at 2.92 and 4 at 3.26 Å)"}, "lowest_mixture_of_other_formulas": [{"formula": "Ta", "space_group": "P-42_1m", "share_of_atoms": 0.75, "formation_energy_eV_per_atom": -0.01, "lies_below_the_elements_reference": true, "structure_is_from": "the Materials Project"}, {"formula": "Ag", "share_of_atoms": 0.25}], "energy_above_that_mixture_meV_per_atom": 125}, "notes_on_the_results": {"notes": ["No lower state came from starting with parallel or opposed spins."]}, "run_times": {"relaxation_and_ground_state": ["The learned potential PET-MAD, first guess at the structure, which DFT may not use (4 atoms): 16 s on 4 vCPUs (AMD EPYC).", "r²SCAN single point, 12 runs: from 8 s (4 atoms, 484 k-points, light settings) to 50 s (8 atoms, 242 k-points, spin-polarised, light settings) on 4 vCPUs (Intel Xeon), summing to 4.2 min.", "r²SCAN relaxation (4 atoms, 484 k-points, 8 steps): 21 s on 4 vCPUs (Intel Xeon).", "r²SCAN relaxation (4 atoms, 3,072 k-points, 6 steps): 18 s on 16 vCPUs (Intel Xeon).", "r²SCAN single point with band energies (4 atoms, 576 k-points, bands at 522 k-points): 34 s on 4 vCPUs (Intel Xeon).", "r²SCAN single point with density of states (4 atoms, 2,000 k-points): 17 s on 4 vCPUs (Intel Xeon).", "r²SCAN+SOC single point with density of states (4 atoms, 2,000 k-points): 14 s on 16 vCPUs (AMD EPYC).", "Together these used 31 vCPU-minutes."]}}